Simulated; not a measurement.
{"formula": "SrMg6In6", "space_group": "Immm", "property": "orbital make-up of the electronic states", "method": {"name": "r²SCAN, with Löwdin's projections of the states", "program": "our DFT code", "known_error": "In our tests on 61 crystals, our DFT code and VASP agreed within 0.05 eV on a centre and 1 point on a share nine times in ten, but another choice of orbitals often changes a share by 10 to 60% of itself, and typically moves a centre by 0.1 eV, or by 0.3 for an early metal's d and 0.7 for a metal's p."}, "notes": ["Our DFT code projects the states on free atoms' orbitals, made orthogonal by Löwdin's method, and our own script averages over energy, so counts and shares are approximate.", "A shell's centre is the mean energy of the middle 80% of its filled states, over all its element's atoms, and its marks are the means around their 10% and 90% points. Its count includes its share of the bonds, so a formally empty shell has one too.", "Energies are from the Fermi level, and states are counted down to −17 eV. A shell may have gaps between its marks, so its centre is a mean and needn't be a level. Weight in a distant band can pull a mark far out, and the centre too.", "Densities of states are of both spins, and are converged to about 5%, except beside narrow peaks and in dips. Those at the Fermi level are averaged over about 0.1 eV, so beside a steep edge they take in its tail.", "The rest of the states lies in shells that aren't named, such as most elements' outer s, or in no orbital, as between the atoms. Most metals' empty p shells aren't projected on, so their neighbours' counts and shares take in part of that weight.", "The empty d shell of Sr is projected on for the shares, and not for the counts.", "The d shell of Sr is wide enough to take in part of the neighbours' states, so its weight at the Fermi level can be too high.", "These states are calculated without spin–orbit coupling, which would split In 5p."], "structure": {"cell": {"a": 6.189, "b": 9.846, "c": 10.478}, "sites": [["Sr", "2a", 0, 0, 0], ["Mg", "4h", 0, 0.2609, 0.5], ["Mg", "8k", 0.25, 0.25, 0.25], ["In", "4g", 0, 0.3508, 0], ["In", "4i", 0, 0, 0.3462], ["In", "4j", 0.5, 0, 0.1827]], "relaxed_in": "r²SCAN", "starting_structure": "a calculated one from the Alexandria database"}, "values": {"filled_shells": {"In 5s": {"electrons_per_atom": 1.5, "centre_eV": -5.26, "lower_mark_eV": -7.8, "upper_mark_eV": -1.6}, "In 5p": {"electrons_per_atom": 2.7, "centre_eV": -2.5, "lower_mark_eV": -6.1, "upper_mark_eV": -0.5}}, "states_at_the_fermi_level_per_eV_per_atom": 0.3, "mean_states_per_eV_per_atom_in_ranges_from_the_fermi_level": {"−1.5 to 0 eV": 0.41, "−0.3 to 0 eV": 0.35, "0 to 0.3 eV": 0.32, "0 to 1.5 eV": 0.39}, "shares_at_the_fermi_level_percent": {"In 5p": 59, "In 5s": 13, "Sr 4d": 9, "the rest": 19}, "states_at_the_fermi_level_per_eV_per_atom_of_its_element": {"Sr 4d": 0.36, "In 5s": 0.087, "In 5p": 0.38}}, "ground_state": {"method": "r²SCAN", "program": "our DFT code", "energy_above_hull_meV_per_atom": 23, "magnetic_order": "none"}, "notes_on_the_results": {"notes": ["Within 1.5 eV of the Fermi level the density of states, per eV and atom and averaged over about 0.1 eV, is highest (0.52) at the upper end of that range. Within 1.5 eV of the Fermi level it is lowest (0.30) at the Fermi level."]}, "run_times": {"this_property": ["Our DFT code, r²SCAN single point with density of states, 2 runs (13 atoms, 7×7×7 k-mesh, 13×13×13 k-mesh for the density of states): 51 to 63 s each on 16 vCPUs (AMD EPYC).", "Of these, the runs added for the analysis of the shells (methods run: r²SCAN) used 14 vCPU-minutes.", "Of these, the runs added for the analysis of the Fermi level (methods run: r²SCAN) used 17 vCPU-minutes.", "A calculation may also rest on runs that weren't added for it."]}}